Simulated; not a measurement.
{"formula": "CoAuSb2", "space_group": "P-3m1", "property": "Bader charges", "method": {"name": "r²SCAN, with Bader's analysis of the density", "program": "our DFT code", "known_error": "In our tests on over 100 crystals, our DFT code's and VASP's mean charges of an element differed by 0.01 e in the median, and by about 0.3 e at most, in perchlorates, where our DFT code's match a calculation with all the electrons."}, "notes": ["A Bader charge is not an oxidation state: in a salt it's usually smaller, and in an alloy it also counts how the atoms share the space.", "Our own script averages the atoms' charges, and gives any maximum of the density on a bond between two like atoms of a non-metal or metalloid to those atoms.", "Electrons between the atoms, as in an electride, count as an atom's unless the density has a maximum there.", "The values leave out spin–orbit coupling.", "The remaining notes are on the crystal's structure and ground state.", "r²SCAN puts the magnetic metals Cr, Fe and Co too low in energy beside many of their compounds, so one that has been made can seem unstable, most of all where that element is among its competing phases.", "r²SCAN can give a metal moments that are too large, or that the real one lacks, and can choose the wrong order."], "caution": "The crystal's structure or ground state is in some doubt; see the notes after the results.", "structure": {"cell": {"a": 4.12, "c": 5.422}, "sites": [["Co", "1a", 0, 0, 0], ["Au", "1b", 0, 0, 0.5], ["Sb", "2d", "1/3", "2/3", 0.1985]], "relaxed_in": "r²SCAN", "starting_structure": "a calculated one, made by putting other elements into a structure from the Materials Project or the Crystallography Open Database and relaxing it with the learned potential PET-OMat"}, "values": {"mean_charges_e": {"Co": -0.1, "Au": -0.51, "Sb": 0.3}, "mean_basin_volumes_Å3": {"Co": 12.6, "Au": 22.6, "Sb": 22.2}}, "ground_state": {"method": "r²SCAN", "program": "our DFT code", "energy_above_hull_meV_per_atom": 89, "magnetic_order": "ferromagnetic", "kind_of_order_is_decided_in_this_method": false}, "notes_on_the_results": {"notes": ["The remaining notes are on the crystal's structure and ground state.", "The magnetic order is undecided, since the lowest states are too close to rank with confidence."]}, "run_times": {"this_property": ["Our DFT code, r²SCAN single point with Bader charges (4 atoms, 3,600 k-points, spin-polarised): 25 s on 16 vCPUs (AMD EPYC)."]}}